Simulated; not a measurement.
{"material": "Cr(110) on AlF₃(11−20) (rhombohedral trifluoride structure)", "family": "metal films on oxides and halides", "design": {"metal": "Cr(110)", "substrate": "AlF3(11-20)"}, "interface": "Cr(110) on AlF₃(11−20) (rhombohedral trifluoride structure)", "metal_structure": "bcc", "model": "A clean film on a clean face, at 0 K. It is strained to a common cell with at least six of its atoms to a layer, and never to a smaller one or a multiple of that, even where the two lattices match, so it usually meets the face at many different sites. The work of adhesion is the work to part them, or twice the metal's surface energy if that is less. The contact angle follows from it by the Young–Dupré equation.", "method": "r²SCAN+rVV10 with PAW at 450 eV, in our DFT code. The learned potential PET-MAD searched for the face's reconstruction and the film's placing, and DFT relaxed the lowest that it found, with the ceramic's lower half held and the film's outer layers rigid. There is no dipole correction. Each material's crystal and surface energy, and an insulator's band edges, were calculated once beforehand, and aren't among this design's timed runs.", "check_against_measurements": {"summary": "The work of adhesion was compared with published wetting, mostly read at second hand (Harding 1970, Ogino 1973, Li 1992, Gladkikh 2015, and others). Nearly all is of liquid drops, whose works were divided by 0.78, the median ratio of the liquids' measured tensions to the calculated surface energies. On 46 pairs, changes were 0.73 J/m² off, against 0.84 for predicting none, but changes of substrate alone were no better than predicting none, and Fe, Co and Ni on silica came out about 1 J/m² too low. So the least change is supported only for a change of metal. A single contact angle, fitted to all pairs, does better, at 0.60. Pairs that reacted in the laboratory were left out, though some are allowed here, such as Ti on MgO. The angle was not scored, and the height and the barrier are unchecked. Three pairs that were found later, on Y₂O₃ and BaTiO₃, were missed by 0.4 to 0.6 J/m², and leave those figures nearly as they are. Only 16 of the listed crystals were compared, so the rest are unchecked, as are films of Sb, Bi and compounds.", "properties": {"work of adhesion": {"bar": "missed, with an error in a change of 0.73 J/m² where at most 0.45 was allowed, and 73% of signs right where 80% were needed", "least_change_taken_as_resolved": "0.8 J/m²"}}, "failed": {"a work of adhesion's change between two substrates": "an error in a change of 0.68 J/m², against a bar of 0.45 and 0.60 for predicting no change"}}, "known_limit": "The work to part is the strained film's, while the metal's surface energy is the unstrained one. The contact angle, the cap on the work of adhesion and any interface energy therefore mix the two, and may be biased where the strain changes the film's area by over 5%, as it does in this cell. The size of that bias wasn't calculated.", "warnings": ["This method makes chromium far too magnetic, with 2.4 to 2.8 μB inside test films and a lattice constant of 2.945 Å in our DFT code, and 2.7 μB and 2.950 Å for the crystal in VASP, against a measured 0.62 μB and 2.884 Å (as quoted by Harris-Lee et al. 2021, arXiv:2103.02532). Held nonmagnetic, in cells of other strains, its surface energy was a quarter higher, and its work to part about 0.1 J/m² higher on three oxides and 1.0 higher on one nitride. So its values needn't be real chromium's.", "The pair was screened for reactions by a potential with no spin, which can miss this metal's."], "work_of_adhesion_J_per_m2": 0.83, "work_to_part_J_per_m2": 0.83, "work_to_part_before_sides_relax_J_per_m2": 1.68, "work_to_part_by_PET_MAD_J_per_m2": 0.9, "contact_angle_degrees": 137, "metal_surface_energy_J_per_m2": 3.13, "ceramic_surface_energy_mean_of_both_faces_J_per_m2": 1.27, "first_layer_above_highest_ceramic_atom_angstrom": 1.74, "first_layer_to_nearest_ceramic_atom": {"Cr–F": {"least_angstrom": 2.0, "mean_angstrom": 2.41}, "Cr–Al": {"least_angstrom": 2.77, "mean_angstrom": 3.19}}, "in_the_top_angstrom_of_a_cell_of_the_bare_face": "3 F", "area_angstrom2": 34.6, "film_principal_strains": [-0.0003, -0.0587], "angle_as_laid_between_film_shortest_in_plane_bond_and_face_shortest_repeat_degrees": 0.0, "k_mesh": [5, 4, 1], "electron_barrier_with_HSE06_edges_eV": 3.33, "ceramic_HSE06_gap_on_its_mesh_eV": 10.71, "barrier_range_over_the_middle_atoms_eV": 0.45, "barrier_definition": "The bulk's HSE06 conduction edge, lined up on the electrostatic potential at the slab's middle atoms, less the slab's r²SCAN+rVV10 Fermi level. The range is the span of those atoms' line-ups. That span is between single sites of a thin, relaxed slab, and isn't the mean's error. In 173 test designs the innermost atoms alone moved the mean by at most about 0.25 eV.", "bulk_HSE06_and_r2SCAN_edges_seconds_on_16_CPUs": 45, "crystals": ["AlF₃ is indexed in R-3c, with a = 4.802 Å, c = 12.491 Å, as DFT relaxed it. It started from the Crystallography Open Database's entry 1000467, which PET-MAD relaxed first."], "structure_relaxed_by_PET_MAD": {"cell_angstrom": [[0.284, 4.994, 0.0], [-6.934, 0.0, 0.0], [0.0, 0.0, 28.163]], "elements": ["F", "F", "F", "Al", "Al", "F", "F", "F", "F", "F", "F", "Al", "Al", "F", "F", "F", "F", "F", "F", "Al", "Al", "F", "F", "F", "F", "F", "F", "Al", "Al", "F", "F", "F", "Cr", "Cr", "Cr", "Cr", "Cr", "Cr", "Cr", "Cr", "Cr", "Cr", "Cr", "Cr", "Cr", "Cr", "Cr", "Cr", "Cr", "Cr", "Cr", "Cr", "Cr", "Cr", "Cr", "Cr"], "positions_angstrom": [[-3.936, 0.872, 5.5], [-6.182, 4.122, 5.5], [-1.734, 0.0, 6.392], [-6.637, 4.937, 6.85], [-3.481, 0.057, 6.85], [-4.917, 4.994, 7.476], [-0.208, 1.531, 7.646], [-2.976, 3.464, 7.646], [-0.15, 3.963, 8.249], [-3.035, 1.031, 8.248], [-5.059, 2.497, 8.707], [-3.332, 2.525, 9.167], [-6.786, 2.47, 9.167], [-1.592, 2.497, 9.636], [-6.526, 0.996, 10.129], [-3.591, 3.998, 10.129], [-3.725, 1.526, 10.646], [-6.407, 3.481, 10.644], [-1.456, 5.016, 11.127], [-6.652, 4.988, 11.577], [-3.477, 0.015, 11.57], [-5.204, -0.01, 12.058], [-0.249, 1.545, 12.468], [-2.861, 3.507, 12.537], [-0.129, 4.018, 13.094], [-3.137, 0.99, 13.086], [-5.02, 2.638, 13.436], [-3.329, 2.532, 13.968], [-6.711, 2.464, 13.954], [-1.554, 2.371, 14.374], [-3.549, 4.102, 14.903], [-6.272, 0.86, 14.625], [-3.749, 2.863, 16.638], [-1.304, 4.628, 16.726], [-5.911, 6.363, 16.546], [-3.623, 5.581, 16.553], [-1.539, 2.111, 16.594], [-6.116, 3.671, 16.699], [-4.808, 4.665, 18.562], [-2.423, 6.301, 18.573], [-7.213, 2.944, 18.58], [-2.544, 3.806, 18.554], [-7.075, 5.496, 18.555], [-4.937, 2.132, 18.581], [-3.755, 2.97, 20.58], [-1.35, 4.635, 20.58], [-5.877, 6.3, 20.58], [-3.613, 5.467, 20.58], [-1.491, 2.138, 20.58], [-6.019, 3.802, 20.58], [-4.816, 4.635, 22.663], [-2.411, 6.3, 22.663], [-7.222, 2.97, 22.663], [-2.552, 3.802, 22.663], [-7.08, 5.467, 22.663], [-4.958, 2.138, 22.663]]}, "structure_relaxed_by_DFT": {"cell_angstrom": [[0.284, 4.994, 0.0], [-6.934, 0.0, 0.0], [0.0, 0.0, 28.163]], "elements": ["F", "F", "F", "Al", "Al", "F", "F", "F", "F", "F", "F", "Al", "Al", "F", "F", "F", "F", "F", "F", "Al", "Al", "F", "F", "F", "F", "F", "F", "Al", "Al", "F", "F", "F", "Cr", "Cr", "Cr", "Cr", "Cr", "Cr", "Cr", "Cr", "Cr", "Cr", "Cr", "Cr", "Cr", "Cr", "Cr", "Cr", "Cr", "Cr", "Cr", "Cr", "Cr", "Cr", "Cr", "Cr"], "positions_angstrom": [[-3.936, 0.872, 5.5], [-6.182, 4.122, 5.5], [-1.734, 0.0, 6.392], [-6.637, 4.937, 6.85], [-3.481, 0.057, 6.85], [-4.917, 4.994, 7.476], [-0.208, 1.531, 7.646], [-2.976, 3.464, 7.646], [-0.15, 3.963, 8.249], [-3.035, 1.031, 8.248], [-5.059, 2.497, 8.707], [-3.332, 2.525, 9.167], [-6.786, 2.47, 9.167], [-1.592, 2.497, 9.636], [-6.526, 0.996, 10.129], [-3.591, 3.998, 10.129], [-3.72, 1.514, 10.626], [-6.402, 3.495, 10.62], [-1.452, 5.012, 11.096], [-6.651, 4.998, 11.588], [-3.465, 0.006, 11.578], [-5.196, -0.001, 12.043], [-0.258, 1.559, 12.448], [-2.855, 3.494, 12.517], [-0.125, 4.02, 13.054], [-3.102, 0.98, 13.058], [-5.008, 2.626, 13.35], [-3.334, 2.513, 13.953], [-6.692, 2.48, 13.94], [-1.554, 2.417, 14.394], [-3.57, 4.093, 14.88], [-6.263, 0.878, 14.588], [-3.819, 2.961, 16.642], [-1.372, 4.645, 16.73], [-5.946, 6.327, 16.532], [-3.654, 5.518, 16.527], [-1.555, 2.129, 16.605], [-6.12, 3.755, 16.71], [-4.86, 4.638, 18.74], [-2.469, 6.304, 18.745], [-7.261, 2.936, 18.765], [-2.604, 3.799, 18.748], [-7.125, 5.468, 18.758], [-4.993, 2.117, 18.742], [-3.797, 2.962, 20.873], [-1.391, 4.626, 20.873], [-5.919, 6.291, 20.873], [-3.655, 5.459, 20.873], [-1.533, 2.13, 20.873], [-6.061, 3.794, 20.873], [-4.858, 4.626, 22.956], [-2.452, 6.291, 22.956], [-7.264, 2.962, 22.956], [-2.594, 3.794, 22.956], [-7.122, 5.459, 22.956], [-5.0, 2.13, 22.956]]}, "run_times": ["search of a film's placings with PET-MAD (56 atoms): 63 s on 16 vCPUs (AMD EPYC).", "r²SCAN+rVV10 relaxation of a slab in our DFT code, 7 runs (24 to 56 atoms): 35 to 218 s each on 16 vCPUs (AMD EPYC, Intel Xeon).", "r²SCAN+rVV10 levels of a slab in our DFT code (56 atoms): 47 s on 16 vCPUs (AMD EPYC)."]}